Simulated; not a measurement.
{"layers_of": "CH3C", "formula": "C2H3", "series": "Only the coverage changes.", "face": "ε-TaN(10-11)", "about": "Part of a network of reactions for the thermal atomic layer deposition of TaN on itself. The slab was cut from the crystal at rev-vdW-DF2's lattice (a = 5.210, c = 2.913 Å), and is 9.2 Å thick, with its lowest 58% of atoms held and N outermost. In rev-vdW-DF2 it had the lowest surface energy of 12 endings with the film's own formula, of 4 low-index faces that aren't polar, each in its smallest cell. In rev-vdW-DF2's tests of this slab with Cl, CO and an adatom, a finer k-mesh than the energies' moved an energy of adsorption by up to 0.02 eV (0.7%), a wider cell (where the site was the same) by 0.006 eV (0.3%), and more held layers by 0.03 eV (1.1%), where the percentages are of those energies' mean size. Vibrations are taken on a rigid slab, so by the reduced mass the stretch of a bond to one of its N, other than H's, can be a quarter or more too low. The film is taken to be this form of the crystal, though it may grow in another, or be amorphous.", "method": "Plane-wave PAW DFT in our DFT code. rev-vdW-DF2 made the structures and vibrations, from starts that learned potentials proposed, and r²SCAN+rVV10, optB88-vdW and RPBE are single points on those structures. optB88-vdW is close kin to rev-vdW-DF2, so their agreement shows little. RPBE has no dispersion, so it binds large fragments too weakly, to the slab and to each other. A star marks what is adsorbed. Energies are electronic, with no zero-point energy unless they say so. PET-MAD ran with D3 dispersion. The slab is Ta48N48, with its lowest 56 atoms held, in a cell of 1.12 nm² by 25 Å, with a dipole correction. Its k-mesh is 2×2 shifted for structures and 3×3 shifted for energies, which are extrapolated from a Gaussian smearing of 0.2 eV. Each energy had a search for lower electronic states. rev-vdW-DF2's also tested for a magnet, and the other methods have spin only where it found one. Each layer is the lowest that was found with every copy whole and touching the slab, and with no atom of the slab over about 1.8 Å from its site. It has to repeat with the cell, so an order that doesn't fit is missed. Copies may not come within bonding distance, of about 1.25 single bonds, except by metal, Si or B atoms, or as bare P. Nothing here tests a layer against breaking up, or against a compound of the film.", "known_errors": ["Against 9 binding energies of H, O and small molecules on Ru, Rh and Ir, derived from measurements, the mean absolute error was 0.33 eV (29% of the mean size) in rev-vdW-DF2, 0.49 (43%) in r²SCAN+rVV10, 0.33 (29%) in optB88-vdW and 0.29 (25%) in RPBE. In rev-vdW-DF2, all of them were too strong. RPBE's error is mostly that of NH₃ and two alkanes, which it binds too weakly or not at all. In rev-vdW-DF2, 7 differences between them of over 0.2 eV (0.61 on average) were 25% off, and 100% had the right sign. So rev-vdW-DF2 missed our pass mark (0.2 eV and 25%, with differences under 50% off and 85% right in sign). Trends between faces are barely tested. No measured case had a halogen, a precursor or a large ligand, or was on Mo or a compound.", "Against the 7 densest layers seen in vacuum on Ru and Rh, the mean absolute error was 0.10 of a layer (17% of the mean size) in rev-vdW-DF2, 0.14 (23%) in r²SCAN+rVV10, 0.10 (17%) in optB88-vdW and 0.08 (14%) in RPBE. Ours end where one more molecule binds by under 30 kT, partly at assumed temperatures, and Cl's and Br's were 56% and 31% too dense in rev-vdW-DF2, though slow sticking may limit the measured ones. Against 2 measured falls of binding with coverage on Ru, the mean absolute error was 0.18 eV (41% of the mean size) in rev-vdW-DF2, 0.15 (34%) in r²SCAN+rVV10, 0.18 (40%) in optB88-vdW and 0.07 (16%) in RPBE. So rev-vdW-DF2 met our pass mark (20% in the layers, and 0.2 eV and 50% in the falls). No measured case was of a large ligand, or on Mo or a compound.", "For 42 random fragments and faces, a search twice as long from another seed differed by 0.010 eV a copy on average over 216 counts (4% of their mean change with coverage), and 0.24 at worst, where no atom of the slab had moved by over 0.8 Å. Where one had, it was 0.037 eV a copy on average over 69 counts (11% of their mean change with coverage), and 0.23 at worst.", "In 54 random cases with no spin in the narrower cells, VASP's r²SCAN+rVV10 gave the changes in a copy's mean energy with coverage within 0.011 eV of this program's on average (2.4% of their mean size), and 0.05 eV at worst."], "search": "At each count the learned potential PET-MAD began 64 to 96 relaxations, of ordered and random arrangements and of changes to the lowest. Another learned potential also ranked the lowest, with short anneals. DFT relaxed up to 4 of each count, and a lower one may exist.", "reaction": "2 CH4(g) → CH3C* + 2.5 H2(g)", "how_to_read": "A further copy's energy is the mean for those added since the row before. Structures have z from the clean slab's highest atom, and leave out H. Distances between copies leave out H. Only the last listed copy vibrates, with everything else still, and it needn't be a typical one.", "clean_face_in_rev-vdW-DF2": {"sides_Å": [[10.74, 0.0], [0.0, 10.42]], "repeats_of_its_smallest_cell": 4, "work_function_eV": 4.28, "highest_atoms_Å": "N 3.90 6.23 -2.36; N 9.27 8.84 -2.36; N 3.90 1.02 -2.36; N 9.27 3.63 -2.36; N 3.04 3.61 -1.82; N 8.41 6.21 -1.82; N 3.04 8.82 -1.82; N 8.41 1.00 -1.82; Ta 4.98 2.63 -1.22; Ta 10.35 5.23 -1.22; Ta 4.98 7.84 -1.22; Ta 10.35 0.02 -1.22; Ta 1.49 2.60 -0.89; Ta 6.86 5.21 -0.89; Ta 1.49 7.81 -0.89; Ta 6.86 0.00 -0.89; N 1.63 5.80 -0.83; N 7.01 8.41 -0.83; N 1.64 0.59 -0.83; N 7.01 3.20 -0.83; Ta 3.73 5.24 -0.56; Ta 9.10 7.85 -0.56; Ta 3.73 0.03 -0.56; Ta 9.10 2.64 -0.56; N 10.74 3.59 0.00; N 5.37 6.20 0.00; N 10.74 8.80 0.00; N 5.37 0.99 0.00"}, "layers": [{"copies": 1, "per_nm²": 0.9, "each_further_copy_eV": {"rev-vdW-DF2": 0.82, "r²SCAN+rVV10": 0.91, "optB88-vdW": 0.76, "RPBE": 1.42, "range": "0.66 eV, 68% of their mean size (0.15 eV without RPBE)", "signs": "agree"}, "in_rev-vdW-DF2": {"copies_by_their_bonds": {"C to 3 Ta": 1}, "bonds_to_the_slab_Å": {"C–Ta": "2.19 to 2.31"}, "mean_bader_charge_e": -1.11, "work_function_eV": 4.15, "largest_move_of_a_slab_atom_Å": 0.18, "the_last_copy's_wavenumbers_cm-1": "105 121 155 333 386 434 977 985 1041 1338 1411 1422 2884 2930 2951", "structure_Å": "C 8.81 0.59 0.46; C 9.01 0.32 1.94"}}, {"copies": 4, "per_nm²": 3.6, "each_further_copy_eV": {"rev-vdW-DF2": 0.86, "r²SCAN+rVV10": 0.95, "optB88-vdW": 0.79, "RPBE": 1.5, "range": "0.71 eV, 69% of their mean size (0.16 eV without RPBE)", "signs": "agree"}, "mean_of_all_copies_eV": {"rev-vdW-DF2": 0.85, "r²SCAN+rVV10": 0.94, "optB88-vdW": 0.78, "RPBE": 1.48}, "in_rev-vdW-DF2": {"copies_by_their_bonds": {"C to 3 Ta": 4}, "bonds_to_the_slab_Å": {"C–Ta": "2.17 to 2.31"}, "to_the_nearest_other_copy_Å": "5.13", "mean_bader_charge_e": -1.12, "work_function_eV": 3.81, "largest_move_of_a_slab_atom_Å": 0.18, "the_last_copy's_wavenumbers_cm-1": "96 118 156 325 381 437 976 984 1041 1335 1409 1423 2879 2924 2948", "structure_Å": "C 3.42 3.16 0.45; C 3.59 2.86 1.93; C 3.42 8.37 0.45; C 3.59 8.07 1.93; C 8.79 0.55 0.45; C 8.96 0.26 1.93; C 8.79 5.76 0.45; C 8.96 5.47 1.93"}}, {"copies": 6, "per_nm²": 5.4, "each_further_copy_eV": {"rev-vdW-DF2": 2.8, "r²SCAN+rVV10": 3.06, "optB88-vdW": 2.8, "RPBE": 3.64, "range": "0.84 eV, 27% of their mean size (0.26 eV without RPBE)", "signs": "agree"}, "mean_of_all_copies_eV": {"rev-vdW-DF2": 1.5, "r²SCAN+rVV10": 1.65, "optB88-vdW": 1.45, "RPBE": 2.2}, "in_rev-vdW-DF2": {"copies_by_their_bonds": {"C to 3 Ta": 4, "C to 1 N and 2 Ta": 2}, "bonds_to_the_slab_Å": {"C–N": "1.39", "C–Ta": "2.16 to 2.36"}, "to_the_nearest_other_copy_Å": "3.03 to 3.57", "mean_bader_charge_e": -0.76, "work_function_eV": 3.93, "largest_move_of_a_slab_atom_Å": 0.26, "the_last_copy_is_bonded": "C to 1 N and 2 Ta", "the_last_copy's_wavenumbers_cm-1": "154 170 209 222 412 650 971 1027 1157 1340 1418 1429 2908 2962 3002", "structure_Å": "C 3.40 3.21 0.47; C 3.66 3.05 1.96; C 3.34 8.20 0.41; C 3.44 7.69 1.84; C 8.71 0.39 0.45; C 8.95 -0.06 1.87; C 8.77 5.82 0.44; C 8.92 5.60 1.95; C 0.00 2.61 0.95; C 0.20 2.71 2.44; C 5.32 0.01 0.96; C 5.57 0.08 2.44"}}, {"copies": 7, "per_nm²": 6.3, "each_further_copy_eV": {"rev-vdW-DF2": 3.07, "r²SCAN+rVV10": 3.38, "optB88-vdW": 3.06, "RPBE": 3.98, "range": "0.92 eV, 27% of their mean size (0.32 eV without RPBE)", "signs": "agree"}, "mean_of_all_copies_eV": {"rev-vdW-DF2": 1.72, "r²SCAN+rVV10": 1.9, "optB88-vdW": 1.68, "RPBE": 2.45}, "in_rev-vdW-DF2": {"copies_by_their_bonds": {"C to 3 Ta": 4, "C to 1 N and 2 Ta": 3}, "bonds_to_the_slab_Å": {"C–N": "1.38 to 1.39", "C–Ta": "2.15 to 2.42"}, "to_the_nearest_other_copy_Å": "2.98 to 3.48", "mean_bader_charge_e": -0.64, "work_function_eV": 3.98, "largest_move_of_a_slab_atom_Å": 0.27, "the_last_copy_is_bonded": "C to 1 N and 2 Ta", "the_last_copy's_wavenumbers_cm-1": "163 186 204 225 397 659 966 1024 1148 1340 1414 1429 2911 2960 2996", "structure_Å": "C 8.77 5.82 0.46; C 9.04 5.67 1.95; C 3.27 8.30 0.44; C 3.34 7.90 1.91; C 8.71 0.39 0.44; C 8.95 -0.08 1.86; C -0.02 2.61 0.95; C 0.15 2.70 2.45; C 5.27 0.03 0.98; C 5.62 0.06 2.44; C 3.29 3.07 0.47; C 3.50 2.74 1.94; C 5.37 5.23 0.95; C 5.62 5.32 2.44"}}, {"copies": 8, "per_nm²": 7.1, "each_further_copy_eV": {"rev-vdW-DF2": 3.02, "r²SCAN+rVV10": 3.25, "optB88-vdW": 3.01, "RPBE": 4.02, "range": "1.01 eV, 30% of their mean size (0.24 eV without RPBE)", "signs": "agree"}, "mean_of_all_copies_eV": {"rev-vdW-DF2": 1.89, "r²SCAN+rVV10": 2.07, "optB88-vdW": 1.85, "RPBE": 2.65}, "in_rev-vdW-DF2": {"copies_by_their_bonds": {"C to 3 Ta": 4, "C to 1 N and 2 Ta": 3, "C to 1 N and 1 Ta": 1}, "bonds_to_the_slab_Å": {"C–N": "1.33 to 1.39", "C–Ta": "2.14 to 2.43"}, "to_the_nearest_other_copy_Å": "2.84 to 3.03", "mean_bader_charge_e": -0.53, "work_function_eV": 3.74, "largest_move_of_a_slab_atom_Å": 0.25, "the_last_copy_is_bonded": "C to 1 N and 1 Ta", "the_last_copy's_wavenumbers_cm-1": "125 196 212 345 457 715 906 1049 1226 1319 1396 1419 2898 2976 3033", "structure_Å": "C -0.01 7.83 0.94; C 0.23 7.92 2.43; C 8.70 5.65 0.45; C 8.88 5.45 1.94; C 3.29 3.09 0.46; C 3.47 2.71 1.91; C 3.30 8.28 0.47; C 3.53 7.94 1.93; C 5.26 5.24 0.98; C 5.59 5.27 2.45; C 5.40 0.00 0.94; C 5.58 0.09 2.44; C 8.75 0.53 0.46; C 8.89 0.13 1.92; C -0.65 2.98 1.27; C 0.01 2.68 2.56"}}, {"copies": 9, "per_nm²": 8.0, "mean_of_all_copies_eV": {"rev-vdW-DF2": 2.06, "r²SCAN+rVV10": 2.25, "optB88-vdW": 2.03, "RPBE": 2.87}, "in_rev-vdW-DF2": {"copies_by_their_bonds": {"C to 3 Ta": 4, "C to 1 N and 2 Ta": 2, "C to 1 N and 1 Ta": 2, "C to 1 N and 3 Ta; C to 1 Ta; H to 1 Ta": 1}, "bonds_to_the_slab_Å": {"C–N": "1.26 to 1.46", "C–Ta": "2.10 to 2.71", "H–Ta": "2.26"}, "to_the_nearest_other_copy_Å": "2.74 to 3.25", "mean_bader_charge_e": -0.44, "work_function_eV": 3.45, "largest_move_of_a_slab_atom_Å": 1.39, "the_last_copy_is_bonded": "C to 1 N and 1 Ta", "the_last_copy's_wavenumbers_cm-1": "130 181 238 379 437 774 969 1052 1322 1336 1412 1430 2926 2990 3023", "structure_Å": "C 3.45 2.95 0.46; C 3.63 2.63 1.93; C 9.22 0.46 0.51; C 9.50 0.22 1.97; C 8.71 5.80 0.50; C 8.82 5.57 1.99; C 0.22 2.72 0.99; C 0.32 2.93 2.48; C 6.80 2.19 0.12; C 7.11 2.66 1.52; C 3.33 8.34 0.42; C 3.52 8.09 1.90; C -0.55 8.10 1.23; C 0.21 7.71 2.45; C 5.29 5.31 1.01; C 5.41 5.51 2.51; C 6.23 10.17 1.44; C 6.46 9.81 2.87"}}, {"copies": 10, "per_nm²": 8.9, "mean_of_all_copies_eV": {"rev-vdW-DF2": 2.21, "r²SCAN+rVV10": 2.39, "optB88-vdW": 2.17, "RPBE": 3.05}, "in_rev-vdW-DF2": {"copies_by_their_bonds": {"C to 1 N and 1 Ta": 3, "C to 3 Ta": 3, "C to 1 N and 3 Ta": 1, "C to 1 Ta; C to 3 Ta; H to 1 Ta": 1, "C to 1 N and 2 Ta": 1, "C to 1 Ta": 1}, "bonds_to_the_slab_Å": {"C–N": "1.26 to 1.48", "C–Ta": "1.91 to 2.64", "H–Ta": "2.08"}, "to_the_nearest_other_copy_Å": "2.76 to 3.30", "mean_bader_charge_e": -0.41, "work_function_eV": 3.21, "largest_move_of_a_slab_atom_Å": 1.56, "the_last_copy_is_bonded": "C to 3 Ta", "the_last_copy's_wavenumbers_cm-1": "203 270 327 398 437 525 955 978 1114 1313 1408 1420 2863 2914 2959", "structure_Å": "C -0.55 8.12 1.21; C 0.21 7.79 2.46; C 6.38 9.95 1.46; C 6.54 9.61 2.91; C 6.74 2.15 0.21; C 6.51 2.59 1.64; C 3.62 1.89 0.32; C 3.17 1.27 1.60; C 8.81 5.73 0.45; C 8.93 5.56 1.95; C 3.23 8.24 0.48; C 3.46 8.00 1.95; C 5.79 5.51 1.06; C 5.80 5.74 2.53; C 3.21 4.53 1.39; C 3.12 4.17 2.81; C -0.69 3.07 1.27; C -0.19 3.00 2.66; C 9.27 0.53 0.50; C 9.46 0.25 1.96"}}, {"copies": 12, "per_nm²": 10.7, "mean_of_all_copies_eV": {"rev-vdW-DF2": 2.32, "r²SCAN+rVV10": 2.51, "optB88-vdW": 2.3, "RPBE": 3.25}, "in_rev-vdW-DF2": {"copies_by_their_bonds": {"C to 4 Ta": 4, "C to 1 N and 3 Ta": 4, "C to 1 N and 1 Ta": 4}, "bonds_to_the_slab_Å": {"C–N": "1.26 to 1.44", "C–Ta": "2.09 to 2.76"}, "to_the_nearest_other_copy_Å": "2.86 to 3.09", "mean_bader_charge_e": -0.29, "work_function_eV": 2.9, "largest_move_of_a_slab_atom_Å": 1.37, "the_last_copy_is_bonded": "C to 4 Ta", "the_last_copy's_wavenumbers_cm-1": "251 281 347 360 387 410 944 984 1072 1332 1436 1441 2972 3034 3071", "structure_Å": "C 3.60 7.66 0.38; C 3.32 7.60 1.86; C 6.85 7.29 0.17; C 6.62 7.63 1.63; C 8.97 -0.16 0.38; C 8.67 -0.21 1.86; C 1.48 9.89 0.17; C 1.24 10.24 1.62; C 4.58 5.06 1.58; C 4.68 4.99 3.08; C 9.96 2.46 1.58; C 10.06 2.40 3.08; C 9.96 7.67 1.58; C 10.06 7.61 3.08; C 1.48 4.68 0.17; C 1.24 5.03 1.62; C 8.97 5.05 0.38; C 8.67 5.00 1.86; C 6.85 2.08 0.17; C 6.62 2.43 1.63; C 4.58 -0.15 1.58; C 4.68 -0.22 3.08; C 3.60 2.45 0.38; C 3.32 2.39 1.86"}}, {"copies": 13, "per_nm²": 11.6, "mean_of_all_copies_eV": {"rev-vdW-DF2": 2.55, "r²SCAN+rVV10": 2.75, "optB88-vdW": 2.54, "RPBE": 3.51}, "in_rev-vdW-DF2": {"copies_by_their_bonds": {"C to 1 N and 1 Ta": 5, "C to 1 N and 3 Ta": 4, "C to 4 Ta": 2, "C to 3 Ta": 2}, "bonds_to_the_slab_Å": {"C–N": "1.26 to 1.44", "C–Ta": "2.08 to 2.76"}, "to_the_nearest_other_copy_Å": "2.48 to 3.05", "mean_bader_charge_e": -0.28, "work_function_eV": 3.07, "largest_move_of_a_slab_atom_Å": 1.66, "the_last_copy_is_bonded": "C to 1 N and 1 Ta", "the_last_copy's_wavenumbers_cm-1": "252 296 374 422 474 781 973 1061 1203 1350 1436 1448 2925 3013 3057", "structure_Å": "C 1.04 7.81 1.64; C 1.19 7.91 3.15; C 8.93 5.05 0.35; C 8.60 4.87 1.81; C 6.78 7.29 0.11; C 6.56 7.73 1.52; C 8.96 -0.12 0.37; C 8.74 -0.11 1.85; C 1.45 4.67 0.16; C 1.21 4.96 1.62; C 1.47 -0.40 0.23; C 1.30 0.08 1.66; C 4.62 -0.08 1.57; C 4.77 -0.13 3.07; C 4.59 5.04 1.59; C 4.71 4.95 3.09; C 9.98 2.50 1.57; C 10.11 2.48 3.07; C 3.69 7.66 0.40; C 3.70 7.55 1.89; C 6.85 2.08 0.15; C 6.60 2.38 1.61; C 3.62 2.50 0.37; C 3.40 2.48 1.87; C 9.32 7.54 1.73; C 9.02 7.41 3.21"}}, {"copies": 14, "per_nm²": 12.5, "mean_of_all_copies_eV": {"rev-vdW-DF2": 2.85, "r²SCAN+rVV10": 3.07, "optB88-vdW": 2.85, "RPBE": 3.84}, "in_rev-vdW-DF2": {"copies_by_their_bonds": {"C to 1 N and 1 Ta": 6, "C to 3 Ta": 4, "C to 1 N and 3 Ta": 3, "C to 1 N and 2 Ta": 1}, "bonds_to_the_slab_Å": {"C–N": "1.26 to 1.45", "C–Ta": "2.09 to 2.45"}, "to_the_nearest_other_copy_Å": "2.48 to 2.75", "mean_bader_charge_e": -0.26, "work_function_eV": 3.06, "largest_move_of_a_slab_atom_Å": 1.54, "the_last_copy_is_bonded": "C to 3 Ta", "the_last_copy's_wavenumbers_cm-1": "248 355 370 405 466 623 965 1012 1112 1333 1427 1507 2972 3057 3276", "structure_Å": "C 9.41 8.02 1.67; C 9.17 8.13 3.16; C 6.34 5.54 1.66; C 6.48 5.74 3.16; C 1.38 4.68 0.07; C 1.23 4.84 1.53; C 10.15 2.66 1.65; C 10.31 2.70 3.15; C 7.38 3.18 0.40; C 6.72 2.82 1.69; C 6.82 7.54 0.11; C 6.66 8.38 1.33; C 1.13 7.68 1.63; C 1.30 7.61 3.14; C 8.76 0.56 0.47; C 8.79 0.42 1.97; C 3.91 5.08 1.77; C 3.69 4.88 3.25; C 3.78 8.09 0.41; C 3.86 7.86 1.88; C 3.54 2.83 0.43; C 3.39 2.36 1.82; C 1.41 -0.40 0.23; C 1.33 0.00 1.69; C 4.78 0.24 1.29; C 5.29 0.17 2.71; C 9.13 5.35 0.46; C 9.04 5.34 1.96"}}], "denser_layers": "The search stopped once further copies bound over 3.5 eV more weakly than a lone one on PET-MAD. Beyond 12 in the cell further copies bind over 3.5 eV more weakly than a lone one in rev-vdW-DF2, so those rows are forced packings. A real layer may saturate well before that, or take up more by rebuilding the face further.", "unevenness": "In rev-vdW-DF2 these counts lie above patches of a thinner and a denser layer: 9 (0.26 eV a cell), 10 (0.61 eV a cell). Either the copies gather into islands, or the denser layer rebuilds the face, or the cell or the search missed a lower arrangement.", "lower_structures": ["In rev-vdW-DF2, with 10 in the cell, a start in which two copies came within bonding distance ended 2.25 eV a cell lower, so that layer is at best metastable.", "In rev-vdW-DF2, with 14 in the cell, a start in which two copies came within bonding distance ended 0.46 eV a cell lower, so that layer is at best metastable."], "whether_the_methods_agree_on_further_copies": {"margin_eV": 0.05, "on_each_member's_sign": {"agree": 5, "disagree": 0}, "on_each_pair's_order": {"agree": 8, "disagree": 0, "too_close_to_tell": 2}}, "doubts": ["Some of these results are doubtful; see the notes after them."], "notes_on_the_results": {"doubts": ["With 6, 7, 8, 9, 13 in the cell, the vibrating copy is bonded to a light atom of the slab, which is held still. By the reduced mass that can put the bond's stretch a quarter or more too low.", "With 9, 10, 12, 13, 14 in the cell, atoms of the slab move by up to 1.7 Å, which the listed structures don't show. So those energies include a lifting of atoms or a rebuilding of the face, which wasn't searched for itself. They can lie several eV a cell above the lowest, so no further copy's energy is listed between such a row and the next."]}, "run_times": ["a search for a fragment's layers with the learned potential PET-MAD (166 atoms): 6,024 s on 16 vCPUs (AMD EPYC).", "anneals by molecular dynamics, and relaxations with a learned potential, and not DFT, 10 runs (101 to 166 atoms): 84 to 162 s each on one shared H100.", "relaxations with a learned potential, and not DFT, 10 runs (101 to 166 atoms): 2 to 3 s each on one shared H100.", "rev-vdW-DF2 relaxation of a slab in our DFT code, 38 runs (96 to 166 atoms): 72 to 4,679 s each on 16 vCPUs (AMD EPYC, Intel Xeon).", "rev-vdW-DF2 single point on a slab in our DFT code, with a search for lower electronic states, 11 runs (96 to 166 atoms): 51 to 2,140 s each on 16 vCPUs (AMD EPYC, Intel Xeon).", "r²SCAN+rVV10 single point on a slab in our DFT code, with a search for lower electronic states, 11 runs (96 to 166 atoms): 254 to 919 s each on 16 vCPUs (AMD EPYC, Intel Xeon).", "optB88-vdW single point on a slab in our DFT code, with a search for lower electronic states, 11 runs (96 to 166 atoms): 78 to 396 s each on 16 vCPUs (AMD EPYC, Intel Xeon).", "RPBE single point on a slab in our DFT code, with a search for lower electronic states, 11 runs (96 to 166 atoms): 74 to 339 s each on 16 vCPUs (AMD EPYC, Intel Xeon).", "rev-vdW-DF2 force constants of an adsorbate by finite differences in our DFT code, 10 runs (101 to 166 atoms): 648 to 2,246 s each on 16 vCPUs (AMD EPYC, Intel Xeon).", "a run of our DFT code that needed more memory (131 atoms): 844 s on 16 vCPUs (Intel Xeon).", "rev-vdW-DF2 single point on a slab in our DFT code, with a search for lower electronic states (131 atoms): 609 s on 32 vCPUs (Intel Xeon)."]}